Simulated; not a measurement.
{"formula": "CaMo2O4", "space_group": "Cm", "property": "band gap", "method": {"name": "HSE06, without phonons or spin–orbit coupling", "program": "dft", "known_error": "In our one test on a magnet of a 4d or 5d metal HSE06's gap was about 2 eV wider than the measured one, and in 44 magnetic insulators of 3d metals it missed by 0.7 eV on average."}, "notes": ["The least direct gap is taken within one spin.", "An atomic sphere holds only a third to three quarters of a 4d or 5d ion's spin.", "Coordinates of k are in the reciprocal axes of the conventional cell.", "The remaining notes are on the crystal's structure and ground state.", "The gap in r²SCAN+U may be too narrow, but a U on Mo or W can also open a gap in a crystal that is really a metal.", "r²SCAN+U can choose the wrong magnetic order, or give one to a crystal that really has none."], "caution": "Some of these results are doubtful; see the notes after them.", "structure": {"cell": {"a": 10.279, "b": 6.801, "c": 15.698, "beta": 77.04}, "sites": [["Ca", "2a", 0, 0, 0], ["Ca", "2a", 0.0331, 0, 0.6237], ["Ca", "2a", 0.0341, 0, 0.3769], ["Ca", "2a", 0.3461, 0, 0.7173], ["Ca", "2a", 0.6826, 0, 0.0438], ["Ca", "2a", 0.6966, 0, 0.2903], ["Mo", "2a", 0.1993, 0, 0.1689], ["Mo", "2a", 0.3673, 0, 0.3341], ["Mo", "2a", 0.2981, 0, 0.9822], ["Mo", "2a", 0.5326, 0, 0.5002], ["Mo", "2a", 0.6945, 0, 0.6657], ["Mo", "2a", 0.8466, 0, 0.8365], ["Mo", "4b", 0.093, 0.2555, 0.8354], ["Mo", "4b", 0.2846, 0.25, 0.5], ["Mo", "4b", 0.4463, 0.2534, 0.1686], ["O", "2a", -0.003, 0, 0.2399], ["O", "2a", 0.1812, 0, 0.888], ["O", "2a", 0.2042, 0, 0.4454], ["O", "2a", 0.4016, 0, 0.0911], ["O", "2a", 0.3291, 0, 0.574], ["O", "2a", 0.5285, 0, 0.2193], ["O", "2a", 0.5279, 0, 0.7724], ["O", "2a", 0.7369, 0, 0.4278], ["O", "2a", 0.6464, 0, 0.9058], ["O", "2a", 0.8643, 0, 0.555], ["O", "2a", 0.8489, 0, 0.1258], ["O", "2a", 1.0505, 0, 0.7633], ["O", "4b", 0.1386, 0.187, 0.0754], ["O", "4b", 0.1005, 0.3081, 0.5894], ["O", "4b", 0.2811, 0.3088, 0.7471], ["O", "4b", 0.2663, 0.1894, 0.2601], ["O", "4b", 0.4686, 0.19, 0.4072], ["O", "4b", 0.3985, 0.2701, 0.9252]], "relaxed_in": "r²SCAN+U (U = 2.7 eV on Mo)", "starting_structure": "a calculated one from the Materials Project"}, "values": {"band_gap_eV": 2.3, "gap_type": "between opposite spins", "valence_top_at": "zone-boundary point k = (0, 0, 0.5)", "conduction_bottom_at": "zone-boundary point k = (1, 0, 0.5)", "least_direct_gap_eV": 2.53, "least_direct_gap_at": "zone-boundary point k = (1, 0, 0.5)", "sizes_of_the_largest_moments_within_atomic_spheres_μB": {"Mo": 1.69}}, "ground_state": {"method": "r²SCAN+U", "program": "dft", "energy_above_hull_meV_per_atom": 66, "band_gap_eV": 2.53, "magnetic_order": "ferrimagnetic"}, "notes_on_the_results": {"notes": ["The valence top is in the majority spin, and the conduction bottom in the other.", "HSE06 can hold up moments and open a false gap in a compound of a 4d or 5d metal that is really a metal, as many ruthenates and molybdates are.", "The remaining notes are on the crystal's structure and ground state.", "The crystal's relaxation moved far from the starting structure.", "The crystal lies 66 meV per atom above another structure of this formula, one from the Materials Project in space group Pnma.", "A U works against bonds between atoms of Mo or W, and favours moments in their place. In this crystal, atoms of Mo or W have moments, and their polyhedra share edges or faces. Not all such neighbours really bond. But if these do, their moments, their couplings and the gap may be false, and a form with shorter bonds may be more stable. An oxide may also seem much more stable than it is: of 36 with such moments, the U lowered the energy above the hull in 28, and by over 100 meV per atom in 11."]}, "run_times": {"this_property": ["HSE06 single point with band energies (42 atoms, 15 k-points, bands at 7 k-points, spin-polarised): 3.0 min on 32 vCPUs (Intel Xeon).", "PBEsol+U single point (42 atoms, 9 k-points, spin-polarised): 47 s on 4 vCPUs (Intel Xeon).", "HSE06 single point (42 atoms, 15 k-points, spin-polarised): 79 s on 16 vCPUs (AMD EPYC).", "Together these used 2.0 vCPU-hours."]}}